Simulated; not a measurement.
{"material": "amorphous SiO₂/largely crystalline HfO₂ with an oxide layer of 50% B and 50% Ce", "family": "dipole layers between amorphous silica and largely crystalline hafnia", "design": {"dopant": "B", "codopant": "Ce", "share": 50}, "added_cations_1e14_per_cm2": {"B": 3.63, "Ce": 3.63}, "method": "Learned potentials made this structure. NEP89 quenched the two films, and PET-MAD relaxed them, and then, with every mass set to 25 u, melted the middle of the stack at 5000 K, held it at 3200 K for 4.5 ps, cooled it to 1400 K in 9 ps and then to 100 K, and relaxed it. r²SCAN at 500 eV (PAW, Γ point, dipole correction) then relaxed it for up to 12 steps, towards 0.12 eV/Å. Atoms tagged 0 stayed where the potentials put them, and those tagged 2 moved as one body. The undoped stacks' and crystalline oxides' values were calculated beforehand in the DFT code, with the same PAW files. A threshold shift is the vacuum step of a blank, which is the same stack with a layer of HfO₂, less this stack's.", "check_against_measurements": "This method missed its check: for six elements, differences between mean shifts were 0.32 V off, where 0.25 was allowed and predicting no change gives 0.44. That supports a large change's direction, and not its size. The other quantities are unchecked. No measured shift was compared for B. No measured shift was compared for Ce.", "limits": "There is no silicon channel, gate metal or fixed charge, and the layer was put at the interface by hand. The potentials have no explicit long-range electrostatics. PET-MAD's energies favour large dipoles more than r²SCAN's do, so it probably exaggerates differences between layers. The slab's free faces can set its gap. The melt's height is fixed by an assumed volume for each oxide, which the added thickness mostly repeats.", "note": "This is one small glass. Its step scatters from glass to glass by 0.6 to 1.2 V, depending on the layer, so only the mean of many is a prediction. A state's shares are as the DFT code divides it among the atoms, and another division would give other shares.", "zero_of_the_shifts": "The blank only adds HfO₂ to HfO₂, which should shift nothing, yet its vacuum step lies 0.26 ± 0.05 V from that of the stack with no layer, for an unknown cause. So the zero of these shifts is unsure by about that much, and those from the blank were mostly more negative than the measured ones.", "threshold_shift_of_all_cells_V": {"mean": -0.518, "standard_error": 0.064, "cells": 124, "mean_from_the_stack_with_no_layer": -0.257}, "r2SCAN": {"vacuum_step_hafnia_less_silica_eV": -1.93, "slab_gap_eV": 1.393, "highest_filled_state_shares": {"Si": 0.02, "O": 0.92, "Hf": 0.01, "B": 0.01, "Ce": 0.04}, "lowest_empty_state_shares": {"Si": 0.0, "O": 0.04, "Hf": 0.0, "B": 0.0, "Ce": 0.95}, "threshold_shift_V": -0.212, "largest_force_left_eV_per_angstrom": 1.192, "dopants": {"B": {"effective_coordination_number": 3.12, "oxygen_bond_angstrom": 1.403, "share_of_its_oxygens_on_Si": 0.09, "share_of_its_oxygens_on_Hf": 0.73}, "Ce": {"effective_coordination_number": 4.57, "oxygen_bond_angstrom": 2.226, "share_of_its_oxygens_on_Si": 0.56, "share_of_its_oxygens_on_Hf": 0.44}}, "Si_O_Si_bridges": 41, "oxygens_on_one_Si": 14, "O_O_bonds": 0}, "structure_from_the_learned_potentials": {"cell_angstrom": [10.5, 10.5, 29.0], "elements": "Si Si O O O Si O Si Si O O Si O O Si O O O O O O Si O O Si Si Si Si O O O Si O O O O Si O Si O O O O O Si O O O Si O O Si O Si O O Si O O O Si O Si O O O O O Si O Si O Hf O Hf O O O O O O O O O Hf Hf Hf Hf O O O O O O O Hf Hf Hf O O O O O Hf Hf O O O O Hf O Hf O O O Hf O Hf Hf O Hf O O Hf O O O O Hf Hf Hf O Hf O O O O O Hf O Hf O O O O O O O O B O Ce O O O Ce O O B O Ce Ce O O B B", "tags": "1101001110111000010010110100001001100010000000110111110001011111001110111111111111212121212221121122212222212222121221221212122121211121211112221111111111111111111111", "positions_angstrom": [[9.088, 6.052, 12.486], [5.798, 7.575, 9.541], [6.332, 1.3, 5.207], [3.986, 3.926, 11.536], [5.314, 8.679, 8.415], [4.929, 1.329, 6.061], [6.018, 2.329, 12.393], [8.036, 4.041, 10.592], [3.124, 0.386, 11.098], [9.841, 3.925, 6.934], [6.538, 4.461, 11.09], [9.293, 1.323, 11.746], [1.36, 3.627, 11.535], [1.359, 10.039, 5.454], [8.41, 9.022, 7.401], [3.289, 8.158, 5.634], [5.456, 6.79, 6.43], [9.0, 5.25, 11.064], [3.045, 9.826, 7.647], [9.927, 9.384, 6.972], [4.563, 6.656, 10.032], [8.284, 3.799, 7.396], [3.947, 10.12, 9.948], [0.133, 1.334, 10.879], [10.483, 0.13, 6.099], [1.67, 9.872, 13.537], [7.74, 1.018, 5.982], [6.879, 6.454, 7.125], [4.402, 2.863, 6.141], [0.426, 1.409, 6.969], [1.955, 10.148, 11.936], [3.821, 6.833, 6.413], [3.861, 0.31, 5.371], [5.45, 4.562, 13.602], [7.62, 2.921, 18.397], [8.003, 7.577, 6.796], [0.567, 2.962, 7.36], [3.082, 6.84, 7.892], [1.156, 2.464, 10.401], [7.867, 2.301, 6.968], [8.279, 9.181, 8.993], [9.19, 0.723, 5.228], [6.716, 6.516, 8.744], [3.444, 5.372, 5.787], [4.472, 10.071, 8.42], [1.948, 3.514, 6.786], [3.538, 4.929, 15.154], [6.454, 0.39, 10.556], [2.856, 9.693, 6.017], [8.458, 7.553, 12.477], [8.42, 2.575, 11.188], [3.509, 5.838, 9.085], [6.61, 8.349, 10.708], [7.212, 0.525, 16.473], [8.104, 3.951, 8.988], [0.556, 2.949, 8.979], [3.469, 4.04, 6.736], [4.253, 0.608, 12.245], [7.447, 10.14, 6.763], [2.827, 8.824, 14.079], [5.486, 3.824, 12.127], [6.532, 10.327, 13.206], [2.56, 4.75, 11.56], [8.376, 5.079, 13.587], [3.98, 4.497, 8.242], [5.157, 0.792, 7.595], [2.339, 5.442, 10.093], [8.685, 10.274, 11.444], [5.875, 0.754, 12.076], [7.414, 4.981, 6.7], [7.556, 9.663, 10.394], [5.796, 10.082, 19.476], [7.71, 6.303, 19.56], [3.909, 7.562, 18.153], [7.722, 1.324, 19.659], [2.339, 2.379, 20.096], [7.3, 8.276, 18.636], [2.636, 5.819, 12.739], [9.469, 7.707, 19.973], [9.32, 10.464, 19.973], [6.033, 5.193, 19.373], [9.423, 2.46, 20.102], [2.368, 9.384, 23.784], [2.237, 7.7, 20.136], [2.366, 2.7, 22.259], [4.187, 1.016, 19.697], [5.865, 7.949, 22.264], [9.298, 9.081, 18.439], [4.116, 6.546, 21.778], [5.841, 2.257, 20.093], [9.368, 9.38, 23.789], [7.616, 9.068, 21.972], [2.365, 1.324, 23.731], [9.369, 5.145, 19.982], [7.456, 7.48, 14.996], [4.118, 0.035, 23.356], [1.563, 7.092, 13.873], [9.474, 3.804, 18.337], [2.366, 6.574, 23.734], [0.616, 9.068, 21.968], [0.619, 6.547, 21.777], [5.736, 7.746, 20.166], [0.616, 3.818, 21.966], [5.866, 2.701, 22.259], [7.617, 0.034, 23.357], [2.364, 4.133, 23.785], [7.615, 6.548, 21.778], [3.996, 2.192, 18.113], [4.115, 1.297, 21.775], [7.617, 5.284, 23.357], [0.619, 1.296, 21.773], [9.367, 2.7, 22.258], [0.587, 10.029, 18.165], [5.868, 4.129, 23.788], [0.5, 2.276, 18.103], [4.116, 5.284, 23.359], [7.618, 1.296, 21.774], [2.409, 8.842, 18.386], [0.617, 5.284, 23.356], [9.367, 6.571, 23.731], [0.634, 0.976, 19.642], [4.117, 3.818, 21.97], [2.402, 5.121, 19.935], [9.367, 7.95, 22.263], [8.345, 5.597, 17.755], [4.12, 9.07, 21.967], [9.366, 1.32, 23.727], [0.698, 4.869, 18.15], [2.368, 7.95, 22.261], [0.682, 6.233, 19.69], [0.617, 0.035, 23.355], [4.082, 2.86, 14.889], [4.142, 6.19, 19.514], [9.366, 3.511, 16.182], [5.866, 9.378, 23.793], [0.825, 7.492, 17.971], [9.367, 4.131, 23.786], [6.244, 9.849, 15.871], [5.673, 3.481, 17.902], [3.973, 4.699, 18.052], [2.302, 3.611, 18.397], [5.868, 1.318, 23.726], [7.617, 3.818, 21.969], [5.864, 6.569, 23.734], [9.609, 8.187, 16.555], [0.36, 8.896, 13.659], [2.542, 10.354, 19.739], [1.704, 0.688, 14.496], [7.942, 0.192, 17.922], [6.228, 8.773, 19.36], [2.016, 3.263, 16.211], [7.79, 5.445, 15.563], [0.898, 6.778, 15.704], [8.559, 0.56, 15.543], [6.116, 1.708, 16.628], [4.318, 0.242, 15.385], [9.631, 1.486, 13.312], [3.402, 10.08, 16.996], [0.252, 7.46, 16.663], [6.057, 4.445, 16.226], [10.398, 1.931, 15.315], [8.256, 9.039, 13.982], [2.578, 1.691, 10.307], [0.116, 6.234, 12.912], [4.599, 4.201, 14.582], [3.048, 3.659, 15.495]]}, "structure_after_r2SCAN": {"cell_angstrom": [10.5, 10.5, 29.0], "elements": "Si Si O O O Si O Si Si O O Si O O Si O O O O O O Si O O Si Si Si Si O O O Si O O O O Si O Si O O O O O Si O O O Si O O Si O Si O O Si O O O Si O Si O O O O O Si O Si O Hf O Hf O O O O O O O O O Hf Hf Hf Hf O O O O O O O Hf Hf Hf O O O O O Hf Hf O O O O Hf O Hf O O O Hf O Hf Hf O Hf O O Hf O O O O Hf Hf Hf O Hf O O O O O Hf O Hf O O O O O O O O B O Ce O O O Ce O O B O Ce Ce O O B B", "tags": "1101001110111000010010110100001001100010000000110111110001011111001110111111111111212121212221121122212222212222121221221212122121211121211112221111111111111111111111", "positions_angstrom": [[9.231, 5.731, 12.5], [5.788, 7.563, 9.534], [6.332, 1.3, 5.207], [4.077, 3.723, 11.581], [5.314, 8.679, 8.415], [4.929, 1.329, 6.061], [6.144, 2.111, 12.476], [8.03, 3.909, 10.583], [3.077, 0.353, 10.994], [9.841, 3.925, 6.934], [6.594, 4.318, 11.251], [9.263, 1.202, 11.68], [1.458, 3.506, 11.556], [1.359, 10.039, 5.454], [8.41, 9.022, 7.401], [3.289, 8.158, 5.634], [5.456, 6.79, 6.43], [9.096, 5.02, 11.051], [3.045, 9.826, 7.647], [9.927, 9.384, 6.972], [4.556, 6.651, 10.034], [8.284, 3.799, 7.396], [3.959, 10.043, 9.942], [0.147, 1.274, 10.889], [10.483, 0.13, 6.099], [1.689, 9.643, 13.344], [7.74, 1.018, 5.982], [6.879, 6.454, 7.125], [4.402, 2.863, 6.141], [0.426, 1.409, 6.969], [1.948, 10.029, 11.791], [3.821, 6.833, 6.413], [3.861, 0.31, 5.371], [5.482, 4.153, 13.796], [7.204, 2.264, 18.236], [8.003, 7.577, 6.796], [0.567, 2.962, 7.36], [3.082, 6.84, 7.892], [1.149, 2.416, 10.376], [7.867, 2.301, 6.968], [8.279, 9.181, 8.993], [9.19, 0.723, 5.228], [6.716, 6.516, 8.744], [3.444, 5.372, 5.787], [4.472, 10.071, 8.42], [1.948, 3.514, 6.786], [3.344, 4.342, 15.066], [6.404, 0.303, 10.533], [2.856, 9.693, 6.017], [8.447, 7.153, 12.581], [8.39, 2.411, 11.073], [3.513, 5.829, 9.082], [6.64, 8.274, 10.726], [6.983, -0.045, 16.235], [8.104, 3.951, 8.988], [0.556, 2.949, 8.979], [3.469, 4.04, 6.736], [4.145, 0.692, 12.16], [7.447, 10.14, 6.763], [2.948, 8.73, 13.955], [5.54, 3.598, 12.252], [6.248, 9.979, 13.099], [2.686, 4.602, 11.56], [8.656, 4.676, 13.617], [3.98, 4.497, 8.242], [5.157, 0.792, 7.595], [2.407, 5.318, 10.115], [8.654, 10.173, 11.437], [5.778, 0.6, 12.047], [7.414, 4.981, 6.7], [7.534, 9.612, 10.38], [5.444, 9.395, 19.208], [7.263, 5.62, 19.317], [3.431, 6.829, 17.878], [7.313, 0.6, 19.407], [1.921, 1.644, 19.796], [6.935, 7.604, 18.368], [2.829, 5.726, 12.683], [9.012, 6.988, 19.781], [8.935, 9.713, 19.728], [5.598, 4.485, 19.18], [9.042, 1.713, 19.827], [1.946, 8.627, 23.515], [1.826, 6.963, 19.861], [1.943, 1.943, 21.99], [3.739, 0.245, 19.376], [5.443, 7.192, 21.996], [8.96, 8.344, 18.209], [3.694, 5.788, 21.51], [5.388, 1.519, 19.804], [8.945, 8.623, 23.52], [7.193, 8.31, 21.703], [1.943, 0.566, 23.462], [8.924, 4.442, 19.734], [6.845, 6.754, 14.798], [3.696, -0.723, 23.087], [1.65, 6.91, 13.775], [9.038, 3.142, 18.106], [1.944, 5.817, 23.465], [0.194, 8.31, 21.7], [0.197, 5.789, 21.509], [5.34, 7.05, 19.87], [0.194, 3.06, 21.697], [5.444, 1.943, 21.99], [7.195, -0.724, 23.088], [1.941, 3.375, 23.516], [7.192, 5.79, 21.509], [3.605, 1.501, 17.831], [3.693, 0.539, 21.506], [7.194, 4.526, 23.089], [0.196, 0.538, 21.504], [8.944, 1.942, 21.99], [0.193, 9.407, 17.855], [5.445, 3.371, 23.519], [0.099, 1.627, 17.799], [3.693, 4.527, 23.091], [7.195, 0.538, 21.505], [1.977, 8.148, 18.128], [0.195, 4.526, 23.088], [8.944, 5.813, 23.463], [0.222, 0.288, 19.37], [3.694, 3.061, 21.702], [1.943, 4.403, 19.688], [8.944, 7.192, 21.994], [7.867, 4.927, 17.515], [3.697, 8.313, 21.698], [8.944, 0.562, 23.458], [0.264, 4.221, 17.881], [1.945, 7.193, 21.993], [0.226, 5.537, 19.444], [0.195, -0.723, 23.086], [3.909, 2.246, 14.895], [3.674, 5.505, 19.278], [8.932, 2.922, 16.01], [5.443, 8.621, 23.524], [0.165, 6.926, 17.829], [8.945, 3.373, 23.517], [6.035, 9.269, 15.639], [5.244, 2.796, 17.801], [3.565, 4.004, 17.868], [1.873, 2.959, 18.137], [5.445, 0.561, 23.457], [7.195, 3.061, 21.7], [5.441, 5.812, 23.465], [9.194, 7.572, 16.138], [0.492, 8.576, 13.422], [2.094, 9.6, 19.552], [1.618, 0.376, 14.41], [7.67, -0.456, 17.668], [5.856, 8.086, 19.083], [1.716, 2.729, 15.946], [7.453, 4.824, 15.295], [0.984, 6.698, 15.639], [8.303, 0.025, 15.291], [5.842, 1.09, 16.456], [4.013, -0.122, 15.397], [9.555, 1.387, 13.256], [3.175, 9.485, 17.056], [-0.096, 7.012, 16.411], [5.529, 3.786, 16.044], [10.229, 1.448, 15.232], [7.667, 8.474, 13.984], [2.538, 1.609, 10.14], [0.264, 5.943, 12.86], [4.666, 3.717, 14.916], [2.838, 3.09, 15.271]]}, "run_times": ["melt and quench of 2 cells with the learned potential PET-MAD, 64 runs (166 atoms): 3,548 to 6,232 s each on 4 vCPUs (AMD EPYC, Intel Xeon).", "r²SCAN relaxation, 127 runs (166 atoms): 503 to 9,206 s each on 16 vCPUs (AMD EPYC, Intel Xeon).", "HSE06 single point, 4 runs (166 atoms): 653 to 1,732 s each on 16 vCPUs (AMD EPYC, Intel Xeon)."]}